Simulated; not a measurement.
{"material": "amorphous C₆₅H₃₅ at 1.858 g/cm³", "family": "covalent amorphous films", "design": {"base": "C", "second": "H", "second_percent": 35, "third": null, "third_percent": 0, "fourth": null, "fourth_percent": 0, "packing": 70}, "nominal_atomic_percent": {"C": 65.0, "H": 35.0}, "method": "One cell of this glass, which learned potentials quenched from the melt and DFT then relaxed. One cell's values scatter about the glass's. Springs hindered gas molecules from forming while it was hot, and where there is Si they also hinder any O from bonding to C or H. The density is an input. So fast a quench leaves far more dangling bonds than a real film has, and the composition may really crystallise or unmix. VASP then calculated the cells in r²SCAN+rVV10 at one k-point, without spin. A cell counts as relaxed if no force is over 0.15 eV/Å. A learned potential proposes how the ions follow a strain or a field, and directions in which it slides are pinned. That can leave one cell's modulus a fifth too high. The moduli are Voigt's averages, an upper bound. Neighbours are counted within 0.4 Å of the sum of their covalent radii but not across four-membered rings, and their means are over the atoms other than hydrogen. The mean bond length averages each kind of bond's median, and leaves out bonds to hydrogen. The formation energy is from the elements' crystals and molecules, whose runs had their own cutoff and k-meshes, with no correction. The electrons' responses are plain r²SCAN's. The spectrum is of independent electrons on a finer mesh, with the empty bands raised by HSE06's shift. The index is at 633 nm, from ε∞ in a finite field, with that spectrum's dispersion. A defect's absorption can pull a cell's index below √ε∞.", "check_against_measurements": {"summary": "Against measurements on deposited films, at their measured densities, this method's mean error, and its root-mean-square error in a change, were: Young's modulus 15% high and 31% (9 cases, and 4 with no value); index 31% high and 76% (10 cases, and 7 with no value); dielectric constant κ 4% low and 23% (13 cases, and 1 with no value). Over amorphous materials of all sorts, they were 1% high and 2% for 50 bond lengths, and 1% high and 13% for 53 coordination numbers. The index did no better than predicting no change. No formation energy or thermal conductivity was compared.", "properties": {"Young's modulus": {"bar": "missed, with an error in a change of 31%, against a bar of 22% and 143% for predicting no change", "least_change_taken_as_resolved": "37%"}, "dielectric constant κ": {"bar": "missed, with an error in a change of 23%, against a bar of 15% and 40% for predicting no change", "least_change_taken_as_resolved": "27%"}, "mean bond length": {"bar": "missed, with an error in a change of 2.7% among films, against a bar of 2% and 22% for predicting no change", "least_change_taken_as_resolved": "4%"}, "mean coordination number": {"bar": "missed, with an error in a change of 13% (15% among films), against a bar of 10% and 69% for predicting no change", "least_change_taken_as_resolved": "17%"}}, "failed": {"refractive index": "an error in a change of 76%, against a bar of 3.5% and 18% for predicting no change"}}, "atoms_in_the_cell": {"C": 85, "H": 46}, "density_g_per_cm3": 1.858, "youngs_modulus_gpa": 117.449, "mean_coordination": 3.224, "mean_bond_length_angstrom": 1.434, "formation_energy_ev_per_atom": 0.197, "pressure_gpa": 5.265, "bulk_modulus_gpa": 94.221, "shear_modulus_gpa": 45.444, "hse06_gap_between_levels_at_gamma_ev": 0.347, "failures": ["It gave no response to a field. Its gap in r²SCAN is under 0.25 eV, which is too narrow for a finite field."], "structure_from_the_learned_potential": {"cubic_cell_side_angstrom": 9.844, "positions_angstrom": {"C": [[6.668, 7.288, 7.899], [6.314, 3.119, 6.449], [3.861, 9.266, 4.641], [1.892, 7.416, 8.803], [2.911, 9.643, 7.96], [6.733, 7.246, 0.866], [4.201, 5.042, 0.117], [5.722, 4.066, 7.462], [1.885, 8.539, 7.747], [3.334, 0.809, 2.804], [8.235, 5.834, 5.531], [6.903, 3.272, 2.062], [5.236, 7.926, 6.094], [8.85, 3.655, 0.656], [1.438, 5.003, 8.864], [2.554, 3.725, 3.592], [5.294, 4.053, 3.51], [2.315, 5.068, 3.343], [2.416, 8.519, 1.173], [2.664, 1.116, 1.551], [3.802, 1.567, 9.461], [2.035, 7.395, 0.352], [6.012, 4.147, 1.297], [9.083, 8.829, 2.726], [8.945, 0.784, 1.051], [1.858, 6.371, 6.746], [5.361, 3.311, 8.692], [5.253, 4.973, 2.325], [3.375, 9.388, 3.257], [8.848, 1.663, 2.143], [2.141, 3.969, 5.96], [8.689, 5.241, 6.692], [1.139, 5.106, 0.389], [8.643, 2.761, 9.299], [7.734, 6.648, 8.56], [1.991, 5.378, 5.751], [8.857, 0.842, 7.068], [1.732, 7.751, 6.421], [1.507, 3.682, 8.371], [9.5, 6.697, 3.817], [5.995, 8.43, 0.297], [3.518, 2.067, 0.826], [8.547, 7.669, 3.474], [2.828, 8.349, 2.491], [5.707, 8.174, 8.675], [8.055, 7.054, 0.145], [3.591, 0.472, 6.928], [7.324, 6.894, 5.434], [9.512, 1.253, 3.324], [0.953, 6.961, 4.281], [6.436, 7.286, 6.507], [6.509, 0.06, 3.439], [8.88, 1.316, 9.57], [2.284, 3.16, 4.832], [6.136, 8.493, 3.853], [1.773, 6.18, 8.153], [8.943, 9.21, 1.348], [3.046, 0.337, 9.237], [5.361, 4.086, 0.106], [8.754, 8.388, 0.185], [1.791, 0.585, 5.089], [8.953, 0.458, 8.506], [5.31, 2.053, 6.04], [8.186, 2.916, 1.771], [1.493, 1.906, 4.764], [6.255, 3.122, 3.335], [0.334, 2.205, 4.067], [9.786, 9.727, 3.586], [1.77, 6.183, 1.05], [4.52, 1.515, 7.17], [3.158, 0.147, 5.553], [2.644, 5.63, 2.057], [1.2, 8.09, 5.149], [5.074, 8.526, 4.905], [2.539, 9.801, 0.637], [0.43, 4.023, 1.127], [1.814, 5.821, 4.429], [4.653, 2.132, 8.462], [8.869, 5.411, 4.24], [8.53, 5.677, 7.996], [1.877, 3.254, 7.152], [7.328, 7.646, 4.201], [4.067, 5.611, 1.56], [8.913, 8.942, 8.785], [0.878, 9.418, 4.668]], "H": [[0.336, 4.364, 2.153], [5.05, 8.599, 0.819], [1.024, 3.108, 1.171], [4.406, 7.969, 6.775], [5.627, 0.683, 3.375], [9.19, 3.085, 8.42], [4.299, 5.819, 9.2], [6.922, 7.323, 1.924], [9.364, 4.405, 6.558], [5.801, 1.222, 5.529], [0.126, 3.225, 3.824], [7.817, 0.757, 6.741], [5.875, 5.81, 2.669], [8.285, 4.565, 0.493], [1.936, 2.183, 7.053], [5.61, 9.121, 8.143], [6.165, 6.349, 0.682], [9.608, 4.66, 4.454], [9.196, 5.202, 8.684], [3.793, 1.605, 3.368], [9.413, 0.138, 6.454], [7.58, 2.86, 9.03], [3.325, 4.47, 9.685], [2.801, 7.378, 2.944], [4.817, 4.295, 4.444], [3.949, 2.932, 1.285], [6.984, 0.09, 2.469], [1.648, 1.498, 1.768], [8.132, 5.046, 3.524], [6.571, 9.347, 0.411], [8.645, 6.286, 0.646], [8.869, 8.287, 7.929], [1.343, 2.899, 9.094], [4.714, 7.719, 8.607], [4.606, 2.456, 5.304], [5.648, 8.034, 2.981], [0.941, 9.068, 7.92], [7.197, 0.484, 4.167], [4.311, 6.674, 1.47], [6.399, 4.873, 7.69], [6.669, 3.683, 5.597], [9.214, 1.84, 6.831], [6.671, 2.486, 4.09], [4.805, 4.522, 7.05], [2.68, 3.097, 2.739], [7.185, 2.652, 6.898]]}}, "structure_relaxed_by_dft": {"cubic_cell_side_angstrom": 9.844, "positions_angstrom": {"C": [[6.676, 7.33, 7.894], [6.346, 3.103, 6.438], [3.86, 9.252, 4.637], [1.894, 7.413, 8.806], [2.869, 9.662, 7.949], [6.7, 7.333, 0.874], [4.205, 5.013, 0.095], [5.752, 4.064, 7.441], [1.863, 8.531, 7.745], [3.366, 0.793, 2.814], [8.29, 5.868, 5.556], [6.906, 3.265, 2.061], [5.235, 7.923, 6.082], [8.854, 3.648, 0.661], [1.383, 5.013, 8.867], [2.651, 3.713, 3.628], [5.304, 4.082, 3.508], [2.34, 5.045, 3.343], [2.407, 8.509, 1.176], [2.71, 1.114, 1.555], [3.753, 1.604, 9.43], [2.048, 7.377, 0.352], [6.026, 4.152, 1.282], [9.094, 8.821, 2.741], [8.946, 0.789, 1.064], [1.863, 6.359, 6.751], [5.37, 3.301, 8.671], [5.273, 4.992, 2.309], [3.363, 9.378, 3.265], [8.854, 1.67, 2.156], [2.155, 3.958, 5.972], [8.725, 5.298, 6.72], [1.118, 5.108, 0.395], [8.603, 2.763, 9.3], [7.725, 6.676, 8.587], [2.013, 5.362, 5.75], [8.837, 0.825, 7.072], [1.738, 7.729, 6.426], [1.423, 3.684, 8.361], [9.505, 6.646, 3.716], [5.992, 8.518, 0.266], [3.464, 2.116, 0.794], [8.566, 7.619, 3.425], [2.814, 8.331, 2.491], [5.683, 8.205, 8.656], [8.025, 7.071, 0.18], [3.575, 0.472, 6.92], [7.357, 6.954, 5.424], [9.523, 1.254, 3.326], [0.958, 6.942, 4.275], [6.46, 7.313, 6.501], [6.525, 0.076, 3.444], [8.857, 1.319, 9.573], [2.335, 3.142, 4.848], [6.135, 8.501, 3.832], [1.772, 6.173, 8.156], [8.954, 9.215, 1.366], [3.016, 0.349, 9.227], [5.376, 4.076, 0.094], [8.76, 8.385, 0.205], [1.779, 0.559, 5.109], [8.949, 0.459, 8.516], [5.356, 2.016, 6.03], [8.19, 2.929, 1.787], [1.519, 1.897, 4.766], [6.235, 3.118, 3.33], [0.381, 2.212, 4.049], [9.773, 9.72, 3.608], [1.786, 6.156, 1.054], [4.512, 1.509, 7.152], [3.15, 0.121, 5.55], [2.665, 5.614, 2.082], [1.185, 8.057, 5.151], [5.082, 8.531, 4.896], [2.553, 9.797, 0.636], [0.444, 3.999, 1.134], [1.807, 5.805, 4.431], [4.624, 2.142, 8.431], [8.851, 5.387, 4.262], [8.517, 5.698, 8.044], [1.832, 3.252, 7.158], [7.313, 7.621, 4.176], [4.07, 5.587, 1.539], [8.934, 8.936, 8.805], [0.864, 9.4, 4.691]], "H": [[0.337, 4.336, 2.166], [5.053, 8.728, 0.789], [1.054, 3.091, 1.172], [4.394, 7.925, 6.758], [5.648, 0.711, 3.39], [9.116, 3.076, 8.392], [4.316, 5.794, 9.177], [6.891, 7.44, 1.931], [9.396, 4.45, 6.602], [5.887, 1.17, 5.586], [0.22, 3.233, 3.763], [7.783, 0.786, 6.771], [5.893, 5.838, 2.646], [8.3, 4.572, 0.521], [1.887, 2.175, 7.064], [5.541, 9.138, 8.107], [6.1, 6.447, 0.716], [9.564, 4.6, 4.462], [9.128, 5.183, 8.754], [3.824, 1.578, 3.4], [9.352, 0.085, 6.459], [7.525, 2.867, 9.076], [3.331, 4.437, 9.647], [2.846, 7.341, 2.916], [4.878, 4.358, 4.464], [3.884, 2.985, 1.257], [7.004, 0.119, 2.471], [1.69, 1.471, 1.822], [8.072, 5.029, 3.58], [6.588, 9.432, 0.339], [8.574, 6.285, 0.703], [8.903, 8.281, 7.945], [1.236, 2.899, 9.08], [4.702, 7.708, 8.629], [4.691, 2.388, 5.241], [5.607, 8.08, 2.96], [0.896, 9.025, 7.912], [7.215, 0.482, 4.184], [4.296, 6.655, 1.424], [6.454, 4.851, 7.678], [6.702, 3.661, 5.575], [9.231, 1.81, 6.819], [6.626, 2.464, 4.086], [4.853, 4.549, 7.019], [2.83, 3.081, 2.782], [7.228, 2.659, 6.897]]}}, "run_times": ["melt and quenches on learned NEPs in LAMMPS, and an anneal on PET-MAD-S 1.6, 6 runs (131 to 132 atoms): 4,427 to 7,813 s each on 4 vCPUs (AMD EPYC, Intel Xeon).", "r²SCAN+rVV10 relaxation in VASP, 6 runs (131 to 132 atoms): 322 to 588 s each on 16 vCPUs (AMD EPYC, Intel Xeon).", "r²SCAN response to a field in VASP, with no result, 3 runs: 50 to 69 s each on 16 vCPUs (AMD EPYC).", "r²SCAN+rVV10 elastic constants in VASP, 6 runs (131 to 132 atoms): 555 to 1,048 s each on 16 vCPUs (AMD EPYC, Intel Xeon).", "HSE06 levels in VASP, 4 runs (131 to 132 atoms): 89 to 660 s each on 16 vCPUs (AMD EPYC).", "r²SCAN optical spectrum in VASP, 4 runs (131 to 132 atoms): 289 to 397 s each on 16 vCPUs (AMD EPYC, Intel Xeon).", "r²SCAN response to a field in VASP (132 atoms): 1,684 s on 16 vCPUs (AMD EPYC).", "a step, with no result: 7,968 s on 16 vCPUs (AMD EPYC).", "r²SCAN+rVV10 force constants in VASP (132 atoms): 806 s on 16 vCPUs (AMD EPYC)."]}